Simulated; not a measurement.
{"film": "amorphous In–Ga–Zn oxide (In:Ga:Zn = 5:1:6)", "defect": "one H in an oxygen vacancy", "method": "Plane-wave PAW DFT in VASP 6.6.1, with the potentials In_d, Ga_d_GW, Zn, O and H, at 450 eV, in a periodic amorphous cell of about 72 metal atoms, made self-consistent at the one k-point (¼, ¼, ¼). Each run begins with a rough one in PBEsol, which in a charged cell gives a BRMIX warning, as it starts from neutral atoms. Every run is a single point at a structure that r²SCAN relaxed in our DFT code, in a cell that a learned potential had quenched. A defect's structure is a minimum from a search about one site. It needn't be the lowest there, nor its charge the stable one. The cell has one defect for about 100 O, and a uniform background cancels any charge. Its O are matched to the perfect film's by the least movement, which also names any vacant site, and a distance from the defect is from the nearest of that site and its H. r²SCAN and LAK are meta-GGAs, and HSE06 is a screened hybrid. A shift is a core electron's binding energy, as XPS sees it, less its element's mean in the perfect cell. An initial-state shift has no hole, and is that of the depth of r²SCAN's 1s level, for the metals too. A shift with the hole comes from the cost in total energy of taking an electron from one atom's O 1s, In 3d, Ga 2p or Zn 2p shell and out of the cell, while the valence electrons relax, without spin, and the atoms and the other core electrons are held. That cost less the 1s level's depth is set against its mean over eight O, or two atoms of that metal, drawn at random from the perfect cell, and the difference is added to the initial-state shift. A defect's cell is aligned with the perfect one on the levels of the half of the atoms that lie furthest from the defect. The atoms described are any hydroxyl's O, the nearest metal to any H on metal and, where electrons are trapped, the nearby metal or pair of metals whose spheres gain most s electrons in r²SCAN. Beside an H, those must also match the metals that hold the electrons in our DFT code. If that leaves no O or no metal, the most changed one is added, which is that within 4 Å whose 1s level the defect moves most, up or down. In, Ga and Zn count as bonded to O within 2.65, 2.35 and 2.5 Å, and to H within 2.45, 2.2 and 2.25, and H to O within 1.3.", "film's_making": "The film is modelled by 7 cubic, periodic and stoichiometric cells of 162 atoms, with no surface and no hydrogen of their own. A learned potential cooled each from a melt, at 10 K/ps from 1,900 to 700 K, at no pressure. 1 more of this film's cells was dropped for beginning to crystallise. r²SCAN relaxed the cells to zero pressure, though a cube keeps a shear stress of about 1 GPa, and aged them: it put a vacancy (neutral, and +2) or a proton at each O, or a hydride beside each metal atom, relaxed, undid that and relaxed again, and kept any form that was over 0.04 eV lower with no O–O or metal–metal bond. A wider search can still find lower ones. A sputtered or ALD film isn't made so, and its structure may differ.", "known_errors": "An initial-state shift can have the wrong sign beside a defect: in our first 450 or so defects, r²SCAN's hole added 0.4 to 1.0 eV at a hydroxyl, and took 0.3 to 1.0 eV from a metal with trapped electrons, 0.2 ± 0.1 from a hydride's metal and 0.1 ± 0.2 from an O beside a vacancy. Beside a charged defect that was alone, with no free carriers, the shifts would be roughly 0.2 eV higher for each positive charge and lower for each negative one, which can be 100% of them, and that isn't added. The few drawn atoms leave the zero of the shifts with a hole unsure by about 0.04 eV, or 8% of a shift of 0.5 eV. In five defects' cells, a cutoff of 600 eV or four k-points moved r²SCAN's shifts by at most 0.01 eV, or 2% of their mean size. Between gases, such shifts were within about 5% of those of PySCF with all electrons, though each metal had only two or three gases. No larger cell was tried, and no second code has repeated a film.", "lab_check": "Against hydroxyls' measured O 1s shifts in eight crystalline hydroxides and oxyhydroxides, r²SCAN's were 14% (0.16 eV) off on average, mostly too small, which passes our bar of 25%. LAK's and HSE06's were 12% off. In amorphous InGaZnO₄, ZnGa₂O₄ and ZnAl₂O₄, seven separations of O 1s from a metal's line, less the same in that metal's own oxide, were 92% (0.23 eV) off in r²SCAN, which misses that bar, though the sources themselves scatter by 0.1 to 0.3 eV. The shifts of metal–metal bonds in GaSe and InSe had the right sign and were 33% too small, but are too few for a test. No shift at a vacancy or a hydride was checked.", "series": "XPS shifts: single H atoms in oxygen vacancies in amorphous In–Ga–Zn oxide (In:Ga:Zn = 5:1:6)", "cell": {"name": "cell 1, site 138", "atoms_with_no_defect": "In30 Ga6 Zn36 O90", "side_Å": 12.66, "film's_density_g/cm³": 6.14}, "charge": "−1", "hydrogen_is": "H on metal", "metals_about_the_vacant_site_in_the_perfect_film": "InGaZn", "atoms_within_4_Å_of_the_defect_or_described_below,_by_their_numbers_in_this_cell,_xyz_in_Å": "the vacant site: 0.28 -0.05 0.26; H 161: 0.00 0.00 0.00; Ga 30: 0.45 0.71 -1.38; Zn 37: -1.55 -1.02 0.27; O 106: 0.61 0.65 2.83; O 156: -0.89 0.10 -2.56; In 14: 2.39 0.70 1.80; O 124: 2.26 0.94 -1.57; O 160: 0.09 2.57 -1.29; O 123: 3.00 -0.96 0.72; In 1: 1.65 -2.40 1.48; O 105: -2.98 0.12 -0.34; O 93: -1.27 -2.57 -0.88; Zn 38: -0.44 -0.95 3.07; O 84: -1.99 -1.63 2.06; O 154: 1.97 2.69 1.55; Zn 53: -1.36 -1.86 -2.67; Zn 48: -2.81 1.01 -2.01; Zn 44: -1.67 3.29 -0.18; In 21: 3.66 -0.74 -1.32; O 158: 2.15 -2.01 -2.51; In 20: 1.74 3.63 -0.30", "about_this_form": ["A wider search in r²SCAN has since found a lower form at this site and charge.", "In r²SCAN this form's highest filled level lies over the conduction edge or within 0.3 eV of it, so in a larger cell the band may take its electrons.", "Its H is bonded as at charge +1, and metals nearby trap the two further electrons. Except in Ga-rich films with no In, such forms nearly always lie over their site's form at +1 in HSE06, even with the Fermi level at the conduction edge.", "The film doesn't go back once this defect is undone, so its changes include a lasting rearrangement."], "atoms": [{"line": "O 1s of atom 93", "is": "the most changed O within 4 Å", "neighbours_(and_how_many_O_each_metal_has)": "Zn at 1.93 Å (4 O), Zn at 1.95 Å (3 O), In at 2.06 Å (4 O)", "from_the_defect_Å": 3.0, "in_the_perfect_film": "Zn at 1.92 Å (4 O), Zn at 2.00 Å (4 O), In at 2.04 Å (4 O)", "moved_from_there_Å": 0.15, "initial-state_shift_in_r²SCAN_eV": 0.26, "of_which_the_change_from_the_perfect_film_eV": 0.19, "shift_with_the_hole_eV": {"r²SCAN": 0.16, "LAK": 0.16, "HSE06": 0.15}}, {"line": "Ga 2p of atom 30", "is": "the nearest metal to an H on metal", "neighbours": "O at 1.83, 1.89 and 1.89 Å; H at 1.62 Å; nearest metal Zn at 3.13 Å", "from_the_defect_Å": 1.62, "in_the_perfect_film": "O at 1.81, 1.85, 1.88 and 1.90 Å; nearest metal Zn at 3.08 Å", "moved_from_there_Å": 0.03, "initial-state_shift_in_r²SCAN_eV": 0.72, "of_which_the_change_from_the_perfect_film_eV": 0.61, "shift_with_the_hole_eV": {"r²SCAN": 0.52, "LAK": 0.54, "HSE06": 0.56}}, {"line": "In 3d of atom 1", "is": "a metal with a share of the trapped electrons", "neighbours": "O at 2.12, 2.14 and 2.25 Å; nearest metal In at 2.98 Å", "from_the_defect_Å": 2.99, "in_the_perfect_film": "O at 2.10, 2.16, 2.17, 2.21, 2.29 and 2.37 Å; nearest metal Zn at 2.91 Å", "moved_from_there_Å": 1.75, "s_electrons_gained_in_r²SCAN": 0.26, "initial-state_shift_in_r²SCAN_eV": 0.36, "of_which_the_change_from_the_perfect_film_eV": 0.26, "shift_with_the_hole_eV": {"r²SCAN": -0.33, "LAK": -0.34, "HSE06": -0.38}}], "other_atoms_within_4_Å": {"columns": "the atom (and its neighbours), its distance from the defect in Å, its initial-state shift in r²SCAN, and the change in that from the perfect film, in eV", "rows": ["Zn 37 (3 O and 1 H, was 4 O) 1.88 0.60 0.91", "O 106 (In2Zn) 2.69 -0.32 -0.08", "O 156 (GaZn3) 2.71 0.88 0.09", "In 14 (4 O, was 5 O) 2.72 0.03 0.29", "O 124 (InGaZn) 2.87 0.30 0.08", "O 160 (InGa2Zn) 2.88 0.97 0.17", "O 123 (In3, was In4) 2.91 0.09 0.09", "O 105 (InZn3) 3.00 0.21 0.14", "Zn 38 (3 O) 3.04 0.47 -0.14", "O 84 (Zn4) 3.30 0.22 -0.01", "O 154 (In4) 3.48 -0.20 -0.03", "Zn 53 (4 O) 3.53 0.27 0.14", "Zn 48 (4 O) 3.60 0.21 0.06", "Zn 44 (4 O) 3.69 0.21 -0.01", "In 21 (6 O) 3.80 -0.05 -0.11", "O 158 (In2Ga) 3.86 0.19 -0.06", "In 20 (5 O) 4.00 0.20 -0.06"]}, "initial-state_shifts_in_r²SCAN_of_the_cell's_89_O": {"mean_change_from_the_perfect_film_of_the_10_within_4_Å_eV": 0.06, "greatest_eV": {"here": 1.08, "at_the_same_sites_in_the_perfect_film": 1.07}, "number_over_+0.8_eV": {"here": 3, "at_the_same_sites_in_the_perfect_film": 1}}, "rough_addition_to_the_shifts_beside_the_defect_if_it_were_alone,_with_no_background_or_free_carriers,_as_a_point_charge_in_the_film's_calculated_static_permittivity_eV": -0.2, "mean_seconds_for_one_hole_on_16_vCPUs,_with_the_last_two_starting_from_r²SCAN's_orbitals": {"the start in PBEsol": 221, "r²SCAN": 362, "LAK": 470, "HSE06": 2540}, "run_times": ["r²SCAN ground state, with core levels and field gradients, in VASP, 2 runs (162 atoms): 591 to 756 s each on 16 vCPUs (AMD EPYC).", "single points with a core hole in r²SCAN, then LAK, then HSE06, in VASP, 3 runs (162 atoms): 2,913 to 4,429 s each on 16 vCPUs (AMD EPYC, Intel Xeon).", "LAK ground state, with core levels and field gradients, in VASP (162 atoms): 673 s on 16 vCPUs (Intel Xeon).", "HSE06 ground state, with core levels and field gradients, in VASP (162 atoms): 3,387 s on 16 vCPUs (Intel Xeon)."]}